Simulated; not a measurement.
{"material": "amorphous Pb₁₀Te₉₀ oxide", "nominal_atomic_percent": {"O": 65.52, "Pb": 3.45, "Te": 31.03}, "how_its_cells_were_made": "The learned potential PET-MAD-S 1.6 cooled 6 melts of about 100 atoms (starting temperature 2600 to 3000 K) at 57 to 67 K/ps, with its pressure corrected to DFT's, to 45% of their starting temperature, and then to 300 K in a few ps. VASP, in r²SCAN+rVV10 without spin, then relaxed each glass's atoms and volume at 0 K. Springs kept the hot anions from pairing. So fast a quench leaves more disorder than a real glass has, and the composition may really crystallise or unmix.", "cell": "Number 1 of 6. One cell's values scatter about the glass's.", "atoms_in_the_cell": {"O": 65, "Pb": 3, "Te": 31}, "structure": {"method": "A learned potential's quench, last relaxed in r²SCAN+rVV10 by our DFT code.", "cubic_cell_side_angstrom": 11.839, "positions_angstrom": {"O": [[10.82, 2.42, 0.06], [3.93, 2.81, 4.33], [7.48, 3.58, 7.34], [10.64, 10.99, 1.66], [8.62, 7.42, 1.89], [0.9, 11.51, 7.7], [4.79, 8.64, 8.08], [6.03, 7.02, 1.01], [10.69, 11.66, 9.94], [3.96, 0.11, 3.74], [1.05, 6.11, 1.44], [8.06, 11.69, 5.92], [2.11, 4.1, 5.97], [9.21, 2.24, 5.86], [1.38, 6.77, 9.78], [0.28, 9.95, 11.5], [8.49, 6.63, 8.44], [10.92, 7.82, 8.31], [6.03, 0.31, 1.71], [11.2, 7.31, 11.33], [11.58, 2.94, 6.7], [9.7, 2.1, 2.58], [2.84, 7.06, 7.32], [11.54, 8.4, 1.95], [0.27, 5.43, 7.65], [6.09, 4.36, 5.04], [10.13, 4.77, 1.43], [7.13, 8.02, 6.42], [4.4, 4.98, 2.54], [1.52, 0.0, 10.22], [2.43, 9.43, 9.22], [3.39, 2.04, 10.05], [0.5, 0.91, 2.65], [1.88, 10.82, 1.61], [8.58, 9.45, 8.26], [3.4, 1.39, 1.41], [4.68, 3.39, 6.85], [6.57, 11.12, 9.61], [5.1, 3.47, 11.72], [8.19, 7.61, 11.08], [9.51, 9.34, 3.29], [4.7, 9.32, 5.64], [5.14, 7.39, 3.58], [3.12, 0.87, 6.36], [6.74, 5.54, 10.44], [2.54, 7.94, 4.39], [1.11, 9.09, 6.55], [7.91, 10.24, 1.31], [6.18, 9.88, 3.46], [9.07, 3.86, 10.28], [7.77, 4.09, 2.61], [4.02, 11.29, 11.36], [5.78, 6.18, 8.06], [2.26, 3.67, 0.45], [6.09, 1.23, 7.66], [8.51, 0.21, 8.42], [0.04, 3.57, 9.59], [8.3, 1.21, 10.93], [10.26, 10.11, 5.79], [1.67, 11.13, 4.99], [11.46, 7.93, 4.72], [3.78, 5.91, 11.72], [9.44, 4.97, 5.53], [0.46, 3.58, 2.42], [10.5, 0.42, 4.43]], "Pb": [[6.89, 3.15, 9.83], [5.22, 2.78, 2.13], [7.74, 5.79, 4.15]], "Te": [[6.87, 7.1, 9.42], [6.87, 11.3, 7.63], [0.36, 4.42, 0.75], [4.35, 9.08, 3.84], [11.33, 2.16, 3.58], [11.2, 9.75, 4.16], [0.27, 10.46, 9.52], [0.34, 11.72, 0.86], [4.26, 6.58, 1.67], [1.15, 3.73, 7.67], [11.41, 6.34, 9.41], [9.89, 0.26, 6.23], [8.93, 3.33, 1.31], [6.34, 2.64, 6.15], [2.32, 10.72, 6.74], [5.31, 7.5, 6.61], [9.58, 3.77, 6.92], [2.6, 1.1, 4.56], [9.62, 9.12, 1.33], [3.53, 4.11, 10.95], [3.98, 4.42, 5.32], [1.3, 7.41, 5.69], [7.78, 6.33, 0.53], [3.19, 7.74, 9.06], [9.11, 8.04, 7.21], [3.82, 11.46, 1.53], [10.37, 2.49, 10.06], [0.83, 7.88, 0.53], [3.39, 0.23, 9.78], [8.44, 11.33, 10.26], [7.26, 11.24, 2.77]]}}, "density": {"method": "The volume that VASP's r²SCAN+rVV10 gave after the learned potential's quench.", "known_error": "It was 4% from the measured density (root mean square) in 45 oxide glasses and dense films.", "g_per_cm3": 5.62}, "thermal_conductivity": {"method": "Calculated by the harmonic theory of Allen and Feldman, in r²SCAN+rVV10 without spin, by our plane-wave PAW DFT code. That relaxed the cell's atoms again at its volume, to 0.003 eV/Å, and found its force constants by perturbation theory, at 500 eV and Γ. They were interpolated to 4×4×4 wavevectors, with the long-ranged forces of the Born charges. A mode's diffusivity sums its couplings to the others by the heat flux, and we gave that sum's delta function a Gaussian's standard deviation of 0.89 meV, which is four spacings of the lower half of the modes. The modes have Bose–Einstein statistics, and the structure is frozen at every temperature. Anharmonicity, the long free paths of sound waves, any electrons' heat and a film's interfaces are left out.", "known_error": "It usually reads low, and it failed its check on films. For about 55 bulk oxide glasses at room temperature, it gave a median 0.8 of the measured value, and 0.65 to 1.1 for eight in ten. About a quarter of those were measured as diffusivities, which we multiplied by our own heat capacities. For 19 oxide and nitride films the median was 0.8 too, but that range was 0.5 to 1.6, and it predicted the changes between one laboratory's films no better than assuming none. In–Zn and In–Ga–Zn oxides read 0.45 to 0.75, and no oxide of Hf or Zr could be checked. Other temperatures are nearly unchecked, and the cold values can be much lower still, as Si₃N₄'s was at 100 K.", "at_300_k_w_per_m_k": 0.45, "along_x_y_and_z_at_300_k_w_per_m_k": [0.49, 0.418, 0.441], "by_temperature_w_per_m_k": {"100 K": 0.26, "150 K": 0.333, "200 K": 0.385, "250 K": 0.423, "300 K": 0.45, "400 K": 0.484, "500 K": 0.504, "600 K": 0.515}}, "dielectric_response": {"method": "Perturbation theory in r²SCAN+rVV10 by our DFT code, on a shifted 2×2×2 mesh, with the ions' part from the harmonic modes at Γ. One soft mode can dominate that part in a cell.", "known_error": "These weren't themselves checked against measurements. In 356 oxide cells both constants were a median 2% above those of a method in VASP, whose static constant erred by about 25% against measured oxides. That one was 1.6 to 1.8 times too high for five of nine films with much La or Zr, and only 0.4 to 0.6 of the four highest measured constants, those of Nb₂O₅, SrTa₂O₆, LaLuO₃ and a bismuth borate.", "electronic_dielectric_constant": 4.45, "static_dielectric_constant": 22.1, "mean_born_charges_e": {"O": -2.19, "Pb": 3.27, "Te": 4.27}}, "run_times": ["r²SCAN+rVV10 relaxation, perturbation theory with a field and Allen–Feldman sums in our DFT code (99 atoms): 658 s on 16 vCPUs (AMD EPYC)."]}